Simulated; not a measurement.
{"formula": "Na2BiGaBr6", "space_group": "R3", "property": "effective masses", "method": {"name": "r²SCAN+rVV10 without spin–orbit coupling or phonons, as the bare bands' conductivity masses, averaged over each edge's carriers at 300 K", "program": "The DFT code and BoltzTraP2 26.3.1", "known_error": "Without spin–orbit coupling, masses in compounds of Tl, Pb, Bi, Po or At can be far off, and in our tests on two lead chalcogenides were about four times the measured ones or more."}, "notes": ["A carrier's mass is the harmonic mean over directions.", "The distance to the next band is the least at one k-point, among the states within 0.1 eV of the edge.", "Spin–orbit coupling on its heavy atoms can change the masses markedly.", "Coordinates of k are in the reciprocal axes of the conventional cell.", "The remaining notes are on the crystal's structure and ground state.", "Without spin–orbit coupling, the gap in r²SCAN+rVV10 of a compound of Pb, Bi or Po can be far wider than the real one, as it is in PbTe and Bi₂Te₃.", "With spin–orbit coupling a gap in r²SCAN+rVV10 is usually too narrow, so it needn't be nearer the real one than the gap without."], "structure": {"cell": {"a": 7.368, "c": 20.216}, "sites": [["Na", "3a", 0, 0, 0], ["Na", "3a", 0, 0, 0.4896], ["Bi", "3a", 0, 0, 0.681], ["Ga", "3a", 0, 0, 0.1907], ["Br", "9b", 0.0192, 0.7074, 0.5914], ["Br", "9b", 0.019, 0.3411, 0.7557]], "relaxed_in": "r²SCAN+rVV10", "starting_structure": "a calculated one from the Alexandria database"}, "values": {"electron_mass_mₑ": 1.0, "electron_masses_by_direction_mₑ": {"in the ab plane": 1.1, "along c": 0.9}, "electron_density_of_states_mass_mₑ": 3.8, "effective_density_of_conduction_states_at_300_K_per_cm3": 1.8e+20, "conduction_bottom_at": "zone-boundary point k = (0, 0.5, 1)", "distance_to_the_next_conduction_band_eV": 0.0, "hole_mass_mₑ": 0.62, "hole_density_of_states_mass_mₑ": 0.59, "effective_density_of_valence_states_at_300_K_per_cm3": 1.1e+19, "valence_top_at": "Γ", "distance_to_the_next_valence_band_eV": 1.37}, "ground_state": {"method": "r²SCAN+rVV10", "program": "dft", "energy_above_hull_meV_per_atom": 88, "magnetic_order": "none"}, "run_times": {"this_property": ["r²SCAN+rVV10 single point with band energies (10 atoms, 3×3×3 k-mesh, bands at 35 k-points): 16 s on 4 vCPUs (AMD EPYC).", "r²SCAN+rVV10 single point with band energies, 4 runs (10 atoms, 3×3×3 k-mesh): from 19 s (bands at 259 k-points) to 28 s (bands at 320 k-points) on 16 vCPUs (Intel Xeon), summing to 89 s.", "BoltzTraP2, band interpolation and Boltzmann transport (10 atoms, 4 bands, 529 irreducible k-points): 4 s on 4 vCPUs (Intel Xeon).", "Together these used 25 vCPU-minutes."]}}